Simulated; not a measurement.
{"formula": "Zr6CuZn", "space_group": "Pm-3", "property": "relaxed structure and formation energy", "method": {"name": "r²SCAN", "program": "dft", "known_error": "On alloys and other crystals with few anions or none in our tests, it missed measured formation enthalpies by 0.05 eV per atom and volumes by 1.5% on average. Its competing phases and elements may have used any of our builds. Put on one zero, their energies agreed within 0.13 meV per atom in nine of ten, but about one magnetic run in fifty ended in another state."}, "notes": ["A learned potential took the relaxation's first steps, and DFT finished it. No distortion of lower symmetry was looked for, except any that an order of spins or orbitals brings, so the crystal may be unstable against one.", "The hull is built from a list of measured and predicted phases of these elements, in the same method. Most of those were relaxed by a learned potential and then loosely by DFT, which in a few left the potential's cell as it was.", "In our tests the cohesive energies of 22 transition metals missed by 0.4 eV per atom on average, and a compound carries its elements' errors in proportion.", "The states at the Fermi level are averaged over about 0.1 eV.", "The formation energy is relative to ω-Zr (lower in r²SCAN than its usual form), fcc Cu and hcp Zn.", "Our list of phases has no other structure of this formula, so none was compared."], "caution": "Some of these results are doubtful; see the notes after them.", "structure": {"cell": {"a": 5.459}, "sites": [["Zr", "6f", 0.2481, 0, 0.5], ["Cu", "1a", 0, 0, 0], ["Zn", "1b", 0.5, 0.5, 0.5]], "relaxed_in": "r²SCAN", "before_relaxation": {"source": "a calculated one from the Alexandria database", "space_group": "Pm-3", "cell": {"a": 5.482}, "sites": [["Zr", "6f", 0.2487, 0, 0.5], ["Cu", "1a", 0, 0, 0], ["Zn", "1b", 0.5, 0.5, 0.5]]}}, "values": {"formation_energy_eV_per_atom": -0.051, "energy_above_hull_meV_per_atom": 77, "cohesive_energy_eV_per_atom": 4.99, "band_gap_eV": 0.0, "states_at_fermi_level_per_eV_per_atom": 1.06, "unenhanced_sommerfeld_coefficient_mJ_per_K2_per_mol_of_atoms": 2.49, "density_g_per_cm3": 6.9, "volume_Å3_per_atom": 20.33, "magnetic_order": "ferromagnetic", "kind_of_order_is_decided_in_this_method": false, "net_moment_μB_per_formula_unit": 0.61, "dimensions_of_bonding": 3, "is_polar": false, "nearest_neighbours_Å": {"Zr–Zr": 2.71, "Zr–Cu": 3.05, "Zr–Zn": 3.06}, "neighbours": {"Zr": "10 Zr (1 at 2.71, 1 at 2.75 and 8 at 3.34 Å), 2 Cu at 3.05 Å and 2 Zn at 3.06 Å", "Cu": "12 Zr at 3.05 Å [icosahedron]", "Zn": "12 Zr at 3.06 Å [icosahedron]"}, "lowest_mixture_of_other_formulas": [{"formula": "Zr2Cu", "space_group": "I4/mmm", "share_of_atoms": 0.375, "formation_energy_eV_per_atom": -0.128, "structure_is_from": "the Materials Project"}, {"formula": "Zr", "share_of_atoms": 0.375}, {"formula": "ZrZn", "space_group": "Pm-3m", "share_of_atoms": 0.25, "formation_energy_eV_per_atom": -0.322, "structure_is_from": "the Materials Project"}], "energy_above_that_mixture_meV_per_atom": 77}, "notes_on_the_results": {"notes": ["Its moments are too faint for the states to be ranked, so the kind of order isn't decided.", "DFT often gives a metal weak moments that the real one lacks, so this one's may not be real."]}, "run_times": {"relaxation_and_ground_state": ["The learned potential PET-MAD, first guess at the structure, which DFT may not use (8 atoms): 13 s on 4 vCPUs (Intel Xeon).", "r²SCAN single point, 8 runs (8 atoms): from 8 s (250 k-points, light settings) to 69 s (250 k-points, spin-polarised, light settings) on 4 vCPUs (AMD EPYC), summing to 3.0 min.", "r²SCAN single point, 3 runs (16 atoms, spin-polarised, light settings): from 11 s (5×5×5 k-mesh) to 42 s (128 k-points) on 16 vCPUs (AMD EPYC), summing to 74 s.", "r²SCAN relaxation (8 atoms, 250 k-points, spin-polarised, 4 steps): 11 s on 16 vCPUs (AMD EPYC).", "r²SCAN single point with band energies (8 atoms, 9×9×9 k-mesh, bands at 98 k-points, spin-polarised): 15 s on 16 vCPUs (AMD EPYC).", "Together these used 40 vCPU-minutes."]}}